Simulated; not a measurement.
{"formula": "Y2HfCo2", "space_group": "Immm", "property": "orbital make-up of the electronic states", "method": {"name": "r²SCAN, with Löwdin's projections of the states", "program": "our DFT code", "known_error": "In our tests on 61 crystals, our DFT code and VASP agreed within 0.05 eV on a centre and 1 point on a share nine times in ten, but another choice of orbitals often changes a share by 10 to 60% of itself, and typically moves a centre by 0.1 eV, or by 0.3 for an early metal's d and 0.7 for a metal's p."}, "notes": ["Our DFT code projects the states on free atoms' orbitals, made orthogonal by Löwdin's method, and our own script averages over energy, so counts and shares are approximate.", "A shell's centre is the mean energy of the middle 80% of its filled states, over all its element's atoms, and its marks are the means around their 10% and 90% points. Its count includes its share of the bonds, so a formally empty shell has one too.", "Energies are from the Fermi level, and states are counted down to −12 eV, or −17 for Y 4d and Hf 5d. A shell may have gaps between its marks, so its centre is a mean and needn't be a level. Weight in a distant band can pull a mark far out, and the centre too.", "Densities of states are of both spins, and are converged to about 5%, except beside narrow peaks and in dips. Those at the Fermi level are averaged over about 0.1 eV, so beside a steep edge they take in its tail.", "The rest of the states lies in shells that aren't named, such as most elements' outer s, or in no orbital, as between the atoms. Most metals' empty p shells aren't projected on, so their neighbours' counts and shares take in part of that weight.", "The d shell of Y is wide enough to take in part of the neighbours' states, so its weight in the filled states and at the Fermi level can be too high.", "These states are calculated without spin–orbit coupling, which would split Hf 5d.", "The remaining notes are on the crystal's structure and ground state.", "r²SCAN puts the magnetic metals Cr, Fe and Co too low in energy beside many of their compounds, so one that has been made can seem unstable, most of all where that element is among its competing phases.", "r²SCAN can give a metal moments that are too large, or that the real one lacks, and can choose the wrong order."], "structure": {"cell": {"a": 3.821, "b": 5.714, "c": 9.353}, "sites": [["Y", "4i", 0, 0, 0.2981], ["Hf", "2b", 0, 0.5, 0.5], ["Co", "4g", 0, 0.2993, 0]], "relaxed_in": "r²SCAN", "starting_structure": "a calculated one from the Alexandria database"}, "values": {"filled_shells": {"Y 4d": {"electrons_per_atom": 2.1, "centre_eV": -1.8, "lower_mark_eV": -3.5, "upper_mark_eV": -0.3}, "Hf 5d": {"electrons_per_atom": 3.1, "centre_eV": -1.66, "lower_mark_eV": -3.2, "upper_mark_eV": -0.3}, "Co 3d": {"electrons_per_atom": 7.9, "centre_eV": -1.78, "lower_mark_eV": -2.9, "upper_mark_eV": -0.7}}, "states_at_the_fermi_level_per_eV_per_atom": 0.8, "mean_states_per_eV_per_atom_in_ranges_from_the_fermi_level": {"−1.5 to 0 eV": 1.33, "−0.3 to 0 eV": 1.0, "0 to 0.3 eV": 0.74, "0 to 1.5 eV": 1.07}, "shares_at_the_fermi_level_percent": {"Co 3d": 30, "Y 4d": 30, "Hf 5d": 25, "the rest": 16}, "states_at_the_fermi_level_per_eV_per_atom_of_its_element": {"Y 4d": 0.59, "Hf 5d": 0.99, "Co 3d": 0.6}}, "ground_state": {"method": "r²SCAN", "program": "our DFT code", "energy_above_hull_meV_per_atom": 142, "magnetic_order": "antiferromagnetic"}, "notes_on_the_results": {"notes": ["Within 1.5 eV of the Fermi level the density of states, per eV and atom and averaged over about 0.1 eV, is highest (2.13) at −1.25 eV. Within 1.5 eV of the Fermi level it is lowest (0.69) at +0.10 eV."]}, "run_times": {"this_property": ["Our DFT code, r²SCAN single point with density of states (10 atoms, 320 k-points, 1,960-point k-mesh for the density of states, spin-polarised): 1.8 min on 16 vCPUs (AMD EPYC)."]}}